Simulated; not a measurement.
{"formula": "Cs2AuF6", "space_group": "C2/m", "property": "Bader charges", "method": {"name": "r²SCAN, with Bader's analysis of the density", "program": "our DFT code", "known_error": "In our tests on over 100 crystals, our DFT code's and VASP's mean charges of an element differed by 0.01 e in the median, and by about 0.3 e at most, in perchlorates, where our DFT code's match a calculation with all the electrons."}, "notes": ["Sites are numbered by element in the order of the structure's list, and are given only where an element's atoms differ by 0.05 e or more.", "A Bader charge is not an oxidation state: in a salt it's usually smaller, and in an alloy it also counts how the atoms share the space.", "Our own script averages the atoms' charges, and gives any maximum of the density on a bond between two like atoms of a non-metal or metalloid to those atoms.", "The values leave out spin–orbit coupling.", "The remaining notes are on the crystal's structure and ground state.", "r²SCAN can choose the wrong magnetic order, or give one to a crystal that really has none."], "caution": "The crystal's structure or ground state is in some doubt; see the notes after the results.", "values": {"mean_charges_e": {"Cs": 0.94, "Au": 1.86, "F": -0.62}, "charges_of_unlike_sites_e": {"F1": -0.67, "F2": -0.6}, "mean_basin_volumes_Å3": {"Cs": 33.1, "Au": 13.2, "F": 15.5}}, "structure": {"cell": {"a": 11.167, "b": 6.166, "c": 5.008, "beta": 89.84}, "sites": [["Cs", "4i", 0.3285, 0, 0.7084], ["Au", "2a", 0, 0, 0], ["F", "4i", 0.1686, 0, 0.2138], ["F", "8j", 0.0699, 0.2273, 0.7801]], "relaxed_in": "r²SCAN", "starting_structure": "a calculated one from the Alexandria database"}, "ground_state": {"method": "r²SCAN", "program": "our DFT code", "energy_above_hull_meV_per_atom": 0, "magnetic_order": "antiferromagnetic"}, "notes_on_the_results": {"notes": ["The remaining notes are on the crystal's structure and ground state.", "Without a U, the gap in r²SCAN of a compound with moments on an open d shell can be several times too narrow."]}, "run_times": {"this_property": ["Our DFT code, r²SCAN single point with Bader charges (18 atoms, 120 k-points, spin-polarised): 44 s on 16 vCPUs (Intel Xeon)."]}}